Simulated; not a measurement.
{"formula": "Ti3CSe", "space_group": "Cmcm", "property": "phonon-limited electrical resistivity", "method": {"name": "Harmonic phonons and their coupling to the electrons by linear response in r²SCAN, without spin–orbit coupling, and then the Boltzmann equation, whose result our own script scales to the converged plasma energy", "program": "dft", "known_error": "In our tests it gave 0.35 to 1.6 times the measured resistivities of 37 compounds, and typically 0.85 times."}, "notes": ["The mesh of phonons stands for a supercell 13 Å wide. The electrons' smearing of 0.4 eV, with which the phonons were calculated, can hide a weak charge-density wave. For the sums over the Fermi surface, the phonons and their coupling were interpolated onto a much denser mesh.", "The resistivity that is given without an axis is the inverse of the conductivity's mean over directions, the mean free path is a mean too, and the plasma energy a root mean square.", "In our tests on 20 superconductors, λ in r²SCAN was typically 1.5 times the value inferred from experiment."], "caution": "Some of these results are doubtful; see the notes after them.", "structure": {"cell": {"a": 3.244, "b": 10.604, "c": 8.025}, "sites": [["Ti", "4c", 0, 0.0546, 0.25], ["Ti", "8f", 0, 0.3732, 0.0552], ["C", "4a", 0, 0, 0], ["Se", "4c", 0, 0.7418, 0.25]], "relaxed_in": "r²SCAN", "starting_structure": "a calculated one from the Alexandria database"}, "values": {"resistivity_300K_microohm_cm": 62, "resistivity_by_axis_300K_microohm_cm": {"a": 53, "b": 97, "c": 52}, "resistivity_rise_300K_percent_per_K": 0.41, "resistivity_77K_microohm_cm": 6.3, "resistivity_of_8nm_wire_along_best_of_three_axes_300K_microohm_cm": 70, "current_weighted_mean_free_path_300K_nm": 4.5, "drude_lifetime_300K_fs": 13, "electronic_thermal_conductivity_by_wiedemann_franz_300K_W_per_m_K": 12, "plasma_energy_eV": 2.5, "plasma_energy_by_axis_eV": {"a": 2.6, "b": 2.0, "c": 2.7}, "root_mean_square_fermi_speed_1e6_m_per_s": 0.28, "states_of_both_spins_at_fermi_level_per_eV_per_atom": 0.4, "electron_phonon_coupling_lambda": 0.36, "transport_electron_phonon_coupling": 0.36, "phonon_energy_below_which_half_of_the_transport_coupling_lies_meV": 28, "phonon_energy_below_which_half_of_the_resistivity_at_77K_lies_meV": 18}, "ground_state": {"method": "r²SCAN", "program": "dft", "energy_above_hull_meV_per_atom": 0, "magnetic_order": "none"}, "notes_on_the_results": {"notes": ["The density of states is averaged over much less than 0.1 eV, and a mean over that range differs from it.", "In μΩ cm, the resistivity is 1207 times the transport coupling, λ_tr, over the square of the plasma energy in eV, times 0.88 for how fully 300 K excites the phonons, and times 1.00 for the rest: the current favours the states that scatter least, and the bands change within kT of the Fermi level. The rise with temperature and the value at 77 K are by Ziman's formula, which at 77 K lay 10 to 80% above the full Boltzmann equation in our tests.", "The wire is a square one along a, the best of three directions at right angles, whose walls scatter every electron diffusely. Wires in other directions may differ: in our two tests on cubic metals, they gave up to 7% more in NiAl, and about twice as much in ReO₃.", "The mean free path isn't scaled to the converged plasma energy, and its convergence with the mesh for the Fermi surface wasn't checked. With an eighth of the points on the mesh for the Fermi surface, the resistivity comes out within 1%, and the wire's differs by 1%. The full mesh's density of states is within 3% of the converged one. The phonons' own mesh wasn't refined. At q = (0, 0, 0.5), q = (0, 1, 0.5) and q = (0.5, 0.5, 0) in the reciprocal axes of the cell that is given, where a distortion would double the primitive cell, the phonons are merely interpolated, so an instability there could be missed."]}, "run_times": {"this_property": ["r²SCAN single point, 2 runs (10 atoms): 8 s (80 k-points) and 25 s (600 k-points) on 4 vCPUs (Intel Xeon).", "r²SCAN relaxation (10 atoms, 288 k-points, 4 steps): 19 s on 4 vCPUs (AMD EPYC).", "r²SCAN DFPT electron–phonon coupling with its ground state, Boltzmann resistivity and Eliashberg equations (10 atoms, 324 k-points, 12-point q-mesh, 6,144-point fine k- and q-mesh): 3.4 h on 60 vCPUs (Intel Xeon).", "Together these used 203 vCPU-hours."]}}